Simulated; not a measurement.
{"film": "amorphous In–Ga–Zn oxide (In:Ga:Zn = 1:4:1)", "defect": "one H in an oxygen vacancy", "method": "Plane-wave PAW DFT in VASP 6.6.1, with the potentials In_d, Ga_d_GW, Zn, O and H, at 450 eV, in a periodic amorphous cell of about 72 metal atoms, made self-consistent at the one k-point (¼, ¼, ¼). Each run begins with a rough one in PBEsol, which in a charged cell gives a BRMIX warning, as it starts from neutral atoms. Every run is a single point at a structure that r²SCAN relaxed in our DFT code, in a cell that a learned potential had quenched. A defect's structure is a minimum from a search about one site. It needn't be the lowest there, nor its charge the stable one. The cell has one defect for about 100 O, and a uniform background cancels any charge. Its O are matched to the perfect film's by the least movement, which also names any vacant site, and a distance from the defect is from the nearest of that site and its H. r²SCAN and LAK are meta-GGAs, and HSE06 is a screened hybrid. A shift is a core electron's binding energy, as XPS sees it, less its element's mean in the perfect cell. An initial-state shift has no hole, and is that of the depth of r²SCAN's 1s level, for the metals too. A shift with the hole comes from the cost in total energy of taking an electron from one atom's O 1s, In 3d, Ga 2p or Zn 2p shell and out of the cell, while the valence electrons relax, without spin, and the atoms and the other core electrons are held. That cost less the 1s level's depth is set against its mean over eight O, or two atoms of that metal, drawn at random from the perfect cell, and the difference is added to the initial-state shift. A defect's cell is aligned with the perfect one on the levels of the half of the atoms that lie furthest from the defect. The atoms described are any hydroxyl's O, the nearest metal to any H on metal and, where electrons are trapped, the nearby metal or pair of metals whose spheres gain most s electrons in r²SCAN. Beside an H, those must also match the metals that hold the electrons in our DFT code. If that leaves no O or no metal, the most changed one is added, which is that within 4 Å whose 1s level the defect moves most, up or down. In, Ga and Zn count as bonded to O within 2.65, 2.35 and 2.5 Å, and to H within 2.45, 2.2 and 2.25, and H to O within 1.3.", "film's_making": "The film is modelled by 8 cubic, periodic and stoichiometric cells of 174 atoms, with no surface and no hydrogen of their own. A learned potential cooled each from a melt, at 10 K/ps from 1,900 to 700 K, at no pressure. r²SCAN relaxed the cells to zero pressure, though a cube keeps a shear stress of about 1 GPa, and aged them: it put a vacancy (neutral, and +2) or a proton at each O, or a hydride beside each metal atom, relaxed, undid that and relaxed again, and kept any form that was over 0.04 eV lower with no O–O or metal–metal bond. A wider search can still find lower ones. A sputtered or ALD film isn't made so, and its structure may differ.", "known_errors": "An initial-state shift can have the wrong sign beside a defect: in our first 450 or so defects, r²SCAN's hole added 0.4 to 1.0 eV at a hydroxyl, and took 0.3 to 1.0 eV from a metal with trapped electrons, 0.2 ± 0.1 from a hydride's metal and 0.1 ± 0.2 from an O beside a vacancy. Beside a charged defect that was alone, with no free carriers, the shifts would be roughly 0.2 eV higher for each positive charge and lower for each negative one, which can be 100% of them, and that isn't added. The few drawn atoms leave the zero of the shifts with a hole unsure by about 0.04 eV, or 8% of a shift of 0.5 eV. In five defects' cells, a cutoff of 600 eV or four k-points moved r²SCAN's shifts by at most 0.01 eV, or 2% of their mean size. Between gases, such shifts were within about 5% of those of PySCF with all electrons, though each metal had only two or three gases. No larger cell was tried, and no second code has repeated a film.", "lab_check": "Against hydroxyls' measured O 1s shifts in eight crystalline hydroxides and oxyhydroxides, r²SCAN's were 14% (0.16 eV) off on average, mostly too small, which passes our bar of 25%. LAK's and HSE06's were 12% off. In amorphous InGaZnO₄, ZnGa₂O₄ and ZnAl₂O₄, seven separations of O 1s from a metal's line, less the same in that metal's own oxide, were 92% (0.23 eV) off in r²SCAN, which misses that bar, though the sources themselves scatter by 0.1 to 0.3 eV. The shifts of metal–metal bonds in GaSe and InSe had the right sign and were 33% too small, but are too few for a test. No shift at a vacancy or a hydride was checked.", "series": "XPS shifts: single H atoms in oxygen vacancies in amorphous In–Ga–Zn oxide (In:Ga:Zn = 1:4:1)", "cell": {"name": "cell 8, site 73", "atoms_with_no_defect": "In12 Ga48 Zn12 O102", "side_Å": 12.8, "film's_density_g/cm³": 5.53}, "charge": "−1", "hydrogen_is": "H on metal", "metals_about_the_vacant_site_in_the_perfect_film": "InGa2", "atoms_within_4_Å_of_the_defect_or_described_below,_by_their_numbers_in_this_cell,_xyz_in_Å": "the vacant site: 0.16 -0.03 -0.36; H 173: 0.00 0.00 0.00; Ga 43: -1.55 -0.26 0.16; Ga 32: 1.50 1.04 0.63; In 8: 1.23 -0.59 -2.53; O 115: 0.81 0.68 2.28; O 79: 1.57 1.94 -1.03; O 114: 2.60 -0.46 0.44; O 128: -2.06 0.95 1.50; O 100: -1.94 -2.04 -0.30; O 138: -2.53 0.39 -1.29; Zn 65: 1.99 -2.16 1.38; O 151: 0.32 -3.01 1.28; Ga 35: -1.85 0.41 -3.05; O 78: -1.48 -1.27 2.93; Ga 50: -0.70 -3.46 -0.11; In 4: 0.05 3.27 -1.68; O 80: 2.32 -2.41 -1.89; O 167: -0.90 1.96 -3.16; In 3: -1.04 0.78 3.39; O 97: -1.77 3.20 -0.53; O 131: 2.70 2.38 1.15; Ga 15: -2.85 2.42 0.75; O 156: -0.17 -3.70 -1.87", "about_this_form": ["A wider search in r²SCAN has since found a lower form at this site and charge.", "In r²SCAN this form's highest filled level lies over the conduction edge or within 0.3 eV of it, so in a larger cell the band may take its electrons.", "Its H is bonded as at charge +1, and metals nearby trap the two further electrons. Except in Ga-rich films with no In, such forms nearly always lie over their site's form at +1 in HSE06, even with the Fermi level at the conduction edge."], "atoms": [{"line": "O 1s of atom 80", "is": "the most changed O within 4 Å", "neighbours_(and_how_many_O_each_metal_has)": "Ga at 1.82 Å (4 O), Ga at 1.93 Å (5 O), In at 2.22 Å (2 O)", "from_the_defect_Å": 3.57, "in_the_perfect_film": "Ga at 1.85 Å (4 O), Ga at 1.97 Å (5 O), In at 2.09 Å (4 O)", "moved_from_there_Å": 0.1, "initial-state_shift_in_r²SCAN_eV": -0.61, "of_which_the_change_from_the_perfect_film_eV": -0.48, "shift_with_the_hole_eV": {"r²SCAN": -0.84, "LAK": -0.87, "HSE06": -0.89}}, {"line": "Ga 2p of atom 43", "is": "the nearest metal to an H on metal", "neighbours": "O at 1.86, 1.87 and 1.88 Å; H at 1.58 Å; nearest metal Ga at 3.03 Å", "from_the_defect_Å": 1.58, "in_the_perfect_film": "O at 1.81, 1.86, 1.87 and 1.88 Å; nearest metal Ga at 3.01 Å", "moved_from_there_Å": 0.04, "initial-state_shift_in_r²SCAN_eV": 0.38, "of_which_the_change_from_the_perfect_film_eV": 0.29, "shift_with_the_hole_eV": {"r²SCAN": 0.14, "LAK": 0.14, "HSE06": 0.14}}, {"line": "In 3d of atom 8", "is": "a metal with a share of the trapped electrons", "neighbours": "O at 2.19 and 2.22 Å; nearest metal Ga at 3.28 Å", "from_the_defect_Å": 2.49, "in_the_perfect_film": "O at 2.04, 2.09, 2.12 and 2.14 Å; nearest metal Ga at 3.08 Å", "moved_from_there_Å": 0.45, "s_electrons_gained_in_r²SCAN": 0.4, "initial-state_shift_in_r²SCAN_eV": -0.39, "of_which_the_change_from_the_perfect_film_eV": -0.54, "shift_with_the_hole_eV": {"r²SCAN": -1.07, "LAK": -1.05, "HSE06": -1.15}}], "other_atoms_within_4_Å": {"columns": "the atom (and its neighbours), its distance from the defect in Å, its initial-state shift in r²SCAN, and the change in that from the perfect film, in eV", "rows": ["Ga 32 (4 O and 1 H, was 5 O) 1.93 -0.04 0.48", "O 115 (InGa2) 2.52 -0.04 0.14", "O 79 (InGa2) 2.52 0.10 0.32", "O 114 (Ga2Zn) 2.60 0.07 0.09", "O 128 (InGa2) 2.72 0.14 -0.12", "O 100 (Ga3) 2.83 0.36 -0.04", "O 138 (Ga3) 2.86 -0.08 0.12", "Zn 65 (4 O) 3.24 -0.06 -0.15", "O 151 (InGaZn) 3.29 -0.83 -0.23", "Ga 35 (4 O) 3.39 -0.20 -0.05", "O 78 (In2Ga) 3.52 0.01 -0.01", "Ga 50 (4 O) 3.53 -0.13 -0.08", "In 4 (6 O) 3.55 -0.12 0.14", "O 167 (InGa2) 3.59 -0.04 0.00", "In 3 (6 O) 3.63 -0.19 -0.09", "O 97 (InGa2) 3.69 -0.17 0.06", "O 131 (Ga3) 3.78 -0.73 0.02", "Ga 15 (4 O) 3.81 0.01 0.04", "O 156 (Ga2Zn) 3.99 0.11 0.07"]}, "initial-state_shifts_in_r²SCAN_of_the_cell's_101_O": {"mean_change_from_the_perfect_film_of_the_13_within_4_Å_eV": 0.0, "greatest_eV": {"here": 0.73, "at_the_same_sites_in_the_perfect_film": 0.79}, "number_over_+0.8_eV": {"here": 0, "at_the_same_sites_in_the_perfect_film": 0}}, "rough_addition_to_the_shifts_beside_the_defect_if_it_were_alone,_with_no_background_or_free_carriers,_as_a_point_charge_in_the_film's_calculated_static_permittivity_eV": -0.22, "mean_seconds_for_one_hole_on_16_vCPUs,_with_the_last_two_starting_from_r²SCAN's_orbitals": {"the start in PBEsol": 302, "r²SCAN": 492, "LAK": 511, "HSE06": 3205}, "run_times": ["r²SCAN ground state, with core levels and field gradients, in VASP, 2 runs (174 atoms): 552 to 799 s each on 16 vCPUs (AMD EPYC).", "single points with a core hole in r²SCAN, then LAK, then HSE06, in VASP, 3 runs (174 atoms): 3,852 to 5,063 s each on 16 vCPUs (AMD EPYC, Intel Xeon).", "LAK ground state, with core levels and field gradients, in VASP (174 atoms): 693 s on 16 vCPUs (Intel Xeon).", "HSE06 ground state, with core levels and field gradients, in VASP (174 atoms): 4,502 s on 16 vCPUs (AMD EPYC)."]}